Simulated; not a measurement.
{"reaction": "PF3 + NH3 → PF2(NH2) + HF", "what": "Exchange of F in phosphorus trifluoride with NH3, in the gas", "ligands": {"NH2": "amido"}, "about": "Each species is calculated as one uncharged molecule in vacuum, in its lowest form found, whatever its form in a real solid, liquid or vapour. Molecules are chosen to fill series, and some have never been made.", "series": ["Exchange of F in MF3 with NH3, in the gas", "Exchange of X in PX3 with NH3, in the gas"], "method": {"program": "The DFT code, in Gaussian basis sets, with all electrons and scalar relativity (X2C).", "structures": "Shapes, conformers and spins were searched with the learned potential OrbMol-v2. The lowest few of each spin were then relaxed in PBE0-D3(BJ), which also gave the harmonic vibrations. That used x2c-TZVPPall on C and H, and the energies' basis on other atoms.", "energies": "Single points on those structures, each with a search for lower electronic states, in x2c-TZVPPall (quadruple zeta from K on) with added diffuse functions, and with no counterpoise correction. Open shells are unrestricted, and so is a singlet where that lowers it. Each species has the spin that is lowest in ωB97M-V, which is the main method. ωB97M(2) is a double hybrid.", "CCSD(T)": "On restricted Hartree–Fock orbitals, in x2c-TZVPPall, plus MP2's change on going to x2c-QZVPPall with added diffuse functions. Hf to Hg instead have cc-pwCVTZ-PP and cc-pwCVQZ-PP, with core potentials. The valence is correlated, with any shells just under it, and the rest is frozen. It isn't extrapolated to a complete basis.", "thermal_terms": "An ideal gas at 1 bar, of rigid rotors with PBE0-D3(BJ)'s unscaled harmonic vibrations. The entropy of modes under about 100 cm⁻¹ is damped by Grimme's formula. Only one conformer counts, so entropies and free energies of floppy molecules are rough. All the methods share these terms, and the spin–orbit shift.", "charges_and_bond_orders": "Intrinsic charges and spin populations come from the DFT code's own form of intrinsic atomic orbitals, and bond orders are Wiberg–Mayer indices in similar orbitals.", "spin_orbit_coupling": "Only degenerate radicals' first-order lowering is counted, from their PBE0 orbitals, or for a free atom from the DFT code's built-in PBE atom."}, "check_against_measurements": "This reaction counts as unchecked, as the check had too few cases like it. On 30 measured exchange enthalpies (nearly all the mean, per ligand, of replacing all of a centre's halides, methyls or hydrides with HF or water), ωB97M-V is off by a mean of 5 kJ/mol (11%), and passes the marks that were set beforehand.", "check_of_the_search": "Of 139 random reactions that were searched again, with 2.5 times the effort and other random starts, 0 of 263 species and 2 of 32 saddles came out over 4 kJ/mol lower. The largest fall in a barrier was 41 kJ/mol (13%). The reaction enthalpies moved by a mean of 0.1 kJ/mol (0.04%). That leaves out 1 whose repeat hadn't ended.", "products_less_reactants": {"enthalpy_at_298_K_kJ_per_mol": {"ωB97M-V": 49.3, "PBE0-D3(BJ)": 42.1, "r²SCAN-D4": 51.2, "ωB97M(2)": 49.2, "CCSD(T)": 48.3}, "agreement": "The 5 values agree on its sign. They span 9 kJ/mol, or 18% of ωB97M-V's.", "its_parts_kJ_per_mol": {"ωB97M-V electronic energy": 52.5, "spin–orbit shift": 0.0, "PBE0-D3(BJ) zero-point energy": -4.7, "heating to 298 K": 1.6}, "PBE0-D3(BJ)_entropy_at_298_K_J_per_mol_K": 8, "ωB97M-V_Gibbs_energy_at_1_bar_kJ_per_mol": {"298 K": 47, "500 K": 45, "700 K": 42}, "D3(BJ)_dispersion's_part_of_PBE0's_value_kJ_per_mol": -2.4}, "barrier": {"path": "One step, in the reactant's spin, in which one molecule of the co-reactant binds to the centre, and passes a hydrogen to the leaving ligand's donor atom. No other mechanism was searched, and one may be faster. Any complex of the two reactants isn't calculated here. Where a Lewis acid meets a base such as NH3 or H2O, the barrier from their complex can be higher by 100 kJ/mol or more.", "search": "It's the lowest found in 16 tries with the learned potential OrbMol-v2, refined in PBE0-D3(BJ). It was followed downhill to both sides in PBE0-D3(BJ) too.", "check_against_measurements": "This kind of step is unchecked, as the check had no such case. A check on 9 measured activation energies (of β-hydride elimination from alkyls of B, Al and Ga, and of the decay of SiH4, Si2H6 and GeH4) missed its marks, as only 5 gave a saddle in PBE0. With ωB97M-V added for such saddles, 9 of the same cases give one, and ωB97M-V is off by a mean of 10 kJ/mol (6.3%), and most on Si2H6, whose saddle lies under its products. Its changes between like molecules are 83% off, and too few are clear for a verdict.", "from_the_separate_reactants_to_the_saddle_without_tunnelling": {"enthalpy_at_298_K_kJ_per_mol": {"ωB97M-V": 109.4, "PBE0-D3(BJ)": 97.5, "r²SCAN-D4": 96.4, "ωB97M(2)": 113.7, "CCSD(T)": 120.9}, "agreement": "The 5 values agree on its sign. They span 24 kJ/mol, or 22% of ωB97M-V's.", "its_parts_kJ_per_mol": {"ωB97M-V electronic energy": 112.3, "spin–orbit shift": 0.0, "PBE0-D3(BJ) zero-point energy": 2.8, "heating to 298 K": -5.6}, "PBE0-D3(BJ)_entropy_at_298_K_J_per_mol_K": -144, "ωB97M-V_Gibbs_energy_at_1_bar_kJ_per_mol": {"298 K": 152, "500 K": 182, "700 K": 210}, "D3(BJ)_dispersion's_part_of_PBE0's_value_kJ_per_mol": -6.3}, "saddle_in_PBE0-D3(BJ)": {"imaginary_wavenumber_cm⁻¹": 587, "breaking": [{"bond": "N–H", "length_Å": 1.138, "order": 0.58}, {"bond": "P–F", "length_Å": 2.129, "order": 0.26}], "forming": [{"bond": "F–H", "length_Å": 1.312, "order": 0.25}, {"bond": "P–N", "length_Å": 1.835, "order": 0.72}], "moving_hydrogen's_intrinsic_charge_e": 0.39, "centre's_intrinsic_charge_e": 1.38, "atoms_Å": "P 0.000 0.000 0.000; F 0.974 -1.760 -0.696; F -0.463 1.557 0.107; F 1.352 0.255 0.776; N 0.732 0.269 -1.661; H 1.113 -0.800 -1.581; H 0.040 0.424 -2.385; H 1.420 1.015 -1.667"}}, "rates": {"method": "Transition-state theory for this one path, with no tunnelling or recrossing, for a free precursor molecule in 100 Pa of the co-reactant. It's capped where the step or its reverse would outrun the collisions of hard spheres 5 Å across. Where the two bind by over about 90 kJ/mol, most of the precursor can be held as their complex, and reacts more slowly than this. It's the forward rate alone, in the high-pressure limit, so a small molecule at a reactor's pressure can be far slower, and a surface far faster. The rates aren't checked against measurements, and an error of 10 kJ/mol changes one 8-fold at 300 °C. The methods share their entropies, whose error can be tenfold too, and isn't in the spread.", "200 °C": {"log10_of_the_rate_per_s": {"ωB97M-V": -9.6, "PBE0-D3(BJ)": -8.3, "r²SCAN-D4": -8.2, "ωB97M(2)": -10.1, "CCSD(T)": -10.9}, "spread_across_methods_in_powers_of_ten": 2.7, "in_ωB97M-V": {"set_by": "the saddle", "ΔH_kJ_per_mol": 109, "log10_of_the_prefactor_of_exp(−ΔH/RT)_per_s": 2.5}}, "300 °C": {"log10_of_the_rate_per_s": {"ωB97M-V": -7.4, "PBE0-D3(BJ)": -6.3, "r²SCAN-D4": -6.2, "ωB97M(2)": -7.8, "CCSD(T)": -8.5}, "spread_across_methods_in_powers_of_ten": 2.2, "in_ωB97M-V": {"set_by": "the saddle", "ΔH_kJ_per_mol": 110, "log10_of_the_prefactor_of_exp(−ΔH/RT)_per_s": 2.6}}, "400 °C": {"log10_of_the_rate_per_s": {"ωB97M-V": -5.9, "PBE0-D3(BJ)": -4.9, "r²SCAN-D4": -4.9, "ωB97M(2)": -6.2, "CCSD(T)": -6.8}, "spread_across_methods_in_powers_of_ten": 1.9, "in_ωB97M-V": {"set_by": "the saddle", "ΔH_kJ_per_mol": 111, "log10_of_the_prefactor_of_exp(−ΔH/RT)_per_s": 2.7}}}, "species": [{"species": "PF3", "name": "phosphorus trifluoride", "formula": "F3P", "spin": "singlet", "starts_relaxed": {"by the learned potential": 16, "by DFT, until clearly higher": 3}, "in_PBE0-D3(BJ)": {"bonds_to_the_centre": [{"ligand": "F", "count": 3, "distances_Å": {"P–F": 1.573}, "bond_order": 0.74, "relaxed_force_constant_N_per_m": 513, "ligand's_intrinsic_charge_e": -0.5}], "angles_degrees": {"F–P–F": [98]}, "centre's_charge_e": {"intrinsic": 1.51, "Bader": 2.43}, "dipole_moment_D": 0.98, "highest_filled_level_eV": -9.26, "orbital_gap_eV": 8.78, "zero_point_energy_kJ_per_mol": 22.5, "entropy_at_298_K_J_per_mol_K": 273, "strongest_harmonic_infrared_bands_[cm⁻¹,km/mol]": [[340, 9], [478, 25], [857, 383], [889, 134]], "atoms_Å": "P 0.000 0.000 0.000; F 1.329 -0.703 -0.460; F 0.592 1.440 0.221; F 0.025 -0.468 1.501"}}, {"species": "NH3", "name": "ammonia", "formula": "H3N", "smiles": "N", "spin": "singlet"}, {"species": "PF2(NH2)", "name": "aminodifluorophosphine", "formula": "H2F2NP", "spin": "singlet", "starts_relaxed": {"by the learned potential": 24, "by DFT, until clearly higher": 3}, "in_PBE0-D3(BJ)": {"bonds_to_the_centre": [{"ligand": "F", "count": 2, "distances_Å": {"P–F": 1.599}, "bond_order": 0.68, "relaxed_force_constant_N_per_m": 433, "ligand's_intrinsic_charge_e": -0.53}, {"ligand": "NH2", "count": 1, "distances_Å": {"P–N": 1.651}, "bond_order": 1.06, "relaxed_force_constant_N_per_m": 425, "ligand's_intrinsic_charge_e": -0.27}], "angles_degrees": {"F–P–F": [94], "F–P–N": [99, 102]}, "centre's_charge_e": {"intrinsic": 1.32, "Bader": 2.33}, "dipole_moment_D": 2.73, "highest_filled_level_eV": -8.15, "orbital_gap_eV": 7.78, "zero_point_energy_kJ_per_mol": 83.6, "entropy_at_298_K_J_per_mol_K": 300, "strongest_harmonic_infrared_bands_[cm⁻¹,km/mol]": [[267, 121], [794, 168], [806, 91], [888, 127], [949, 95]], "atoms_Å": "P 0.000 0.000 0.000; F 0.818 -1.276 0.510; F 1.153 1.034 0.374; N -1.025 0.279 1.263; H -0.741 0.258 2.231; H -2.012 0.175 1.105"}}, {"species": "HF", "name": "hydrogen fluoride", "formula": "HF", "smiles": "F", "spin": "singlet"}], "run_times": ["search over shapes, conformers and spins, with the learned potential OrbMol-v2, 4 runs (2 to 6 atoms): 10 to 19 s each on 4 vCPUs (AMD EPYC).", "PBE0-D3(BJ) relaxations and vibrations, in the DFT code, 4 runs (2 to 6 atoms): 4 to 53 s each on 4 vCPUs (AMD EPYC).", "single points in four functionals, with PBE0's charges and bond orders, in the DFT code, 5 runs (2 to 8 atoms): 9 to 49 s each on 4 vCPUs (AMD EPYC).", "CCSD(T) in a triple-zeta basis, and MP2 in a quadruple-zeta one, in the DFT code, 3 runs (2 to 4 atoms): 3 to 7 s each on 4 vCPUs (AMD EPYC).", "CCSD(T) in a triple-zeta basis, and MP2 in a quadruple-zeta one, in the DFT code, 2 runs (6 to 8 atoms): 12 to 30 s each on 8 vCPUs (AMD EPYC).", "search for the saddle point, with the learned potential OrbMol-v2 (8 atoms): 50 s on 4 vCPUs (AMD EPYC).", "PBE0-D3(BJ) saddle search and vibrations, in the DFT code (8 atoms): 137 s on 4 vCPUs (AMD EPYC)."]}